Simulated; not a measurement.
{"formula": "Tl4UPu3Te8", "space_group": "R-3m", "property": "magnetic ground state among collinear orders", "method": {"name": "r²SCAN+rVV10", "program": "dft", "known_error": "On compounds of Ce, Yb and the actinides in our tests, it told rightly whether a magnet has a net moment or is an antiferromagnet in 29 of 41, and gave moments to 30 of 43 that have no magnetic order."}, "notes": ["The moments are spins alone, and a site's is that within a sphere whose radius is about 0.4 of its atom's shortest bond.", "A label such as Te1 counts that element's sites, in the structure's order.", "A partly filled 5f shell has several states in r²SCAN, and a calculation can end in one that is up to 0.1 eV per atom above the lowest, with another gap and another ranking of the magnetic orders. In our tests, r²SCAN's volumes for metals with moments on uranium, plutonium or americium ran from 6% too small to 15% too large.", "The moments on uranium and plutonium are the spins alone, without the orbital moment, which opposes the spin and is usually as large or larger. The real moments on uranium and plutonium, and their order, may be quite different, and in many such metals they vanish. With five 5f electrons plutonium's real moment is about 1 μB at most, and with six it is zero, so a larger spin here doesn't mean a larger real moment.", "The ground state leaves out spin–orbit coupling, which may narrow or close its gap."], "caution": "Some of these results are doubtful; see the notes after them.", "values": {"magnetic_order": "antiferromagnetic", "kind_of_order_is_decided_in_this_method": false, "net_moment_μB_per_formula_unit": 0.0, "site_moments_μB": {"U": [2.66, -2.66], "Pu": [5.02, -5.02], "Te1": [0.08, -0.08], "Te2": [0.07, -0.07]}}, "structure": {"cell": {"a": 9.041, "c": 24.111}, "sites": [["Tl", "3a", 0, 0, 0], ["Tl", "9e", 0.5, 0, 0], ["U", "3b", 0, 0, 0.5], ["Pu", "9d", 0.5, 0, 0.5], ["Te", "6c", 0, 0, 0.2395], ["Te", "18h", 0.1662, 0.8338, 0.5732]], "relaxed_in": "r²SCAN+rVV10", "starting_structure": "a calculated one from the Alexandria database"}, "ground_state": {"method": "r²SCAN+rVV10", "program": "dft", "energy_above_hull_meV_per_atom": 0}, "notes_on_the_results": {"notes": ["By their coarse meshes of k-points, the list's energies can be several meV off.", "The magnetic order is undecided, since the lowest states are too close to rank with confidence. One of them has a net moment of 18.0 μB per formula unit, and the values are for another. Spins are parallel out to 7.83 Å, and opposed in all of the Pu–Pu pairs at 8.45 Å and in all of the Pu–U pairs at 8.45 Å. The spins form alternating (001) layers, 8.0 Å apart.", "This is the lowest state found from eight collinear starts. The list's distances and energies, per U or Pu atom, are from rougher runs with fewer k-points, on the structure relaxed from parallel spins. With the full k-points, and relaxed only where that promised a gain, this state lies 2.0 meV per U or Pu atom below parallel spins. Relaxing this order promised next to no gain, so its structure is the one to which the parallel start relaxed. The list leaves out further states, from +10.4 up.", "Its bands and formation energy have no values with spin–orbit coupling, since the further runs for that didn't find the crystal's gap again, even without the coupling.", "The sizes of their spin moments in μB with the coupling, and in brackets without it, are: U 2.53 (2.65), Pu 4.84 (5.03).", "In r²SCAN+rVV10, a gap as narrow as this crystal's is often half the real one, or less."]}}